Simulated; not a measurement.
{"formula": "Ni2RhIr2", "space_group": "C2/m", "property": "plasma frequency and Fermi velocity", "method": {"name": "r²SCAN", "program": "The DFT code and BoltzTraP2 26.3.1", "known_error": "In our tests on 28 metals, its plasma frequencies missed the measured ones by 13% in the median and were mostly too high, most of all in the magnets Fe and FeSn, at 1.7 and 2.6 times the measured."}, "notes": ["BoltzTraP2 interpolated the bands from 8890 irreducible k-points. The sums over the Fermi surface are at 300 K, without spin–orbit coupling. The plasma frequency is Drude's, unscreened. All electrons are taken to have one mean free path λ, which isn't calculated. Correlations that make electrons heavier are left out.", "These are the figures of the magnetic order that is given, and can change much with that order."], "caution": "The crystal's structure or ground state is in some doubt; see the notes after the results.", "structure": {"cell": {"a": 8.212, "b": 3.696, "c": 5.824, "beta": 134.04}, "sites": [["Ni", "4i", 0.3996, 0, 0.2017], ["Rh", "2a", 0, 0, 0], ["Ir", "4i", 0.1968, 0, 0.6004]], "relaxed_in": "r²SCAN", "starting_structure": "a calculated one from the Alexandria database"}, "values": {"plasma_frequency_eV": 4.08, "rms_fermi_velocity_1e5_m_per_s": 2.79, "resistivity_times_mean_free_path_1e-16_ohm_m2": 9.2, "lowest_plasma_frequency_eV": 3.63, "highest_plasma_frequency_eV": 4.42, "resistivity_times_mean_free_path_along_best_axis_1e-16_ohm_m2": 8.41, "resistivity_times_mean_free_path_along_worst_axis_1e-16_ohm_m2": 11.0}, "ground_state": {"method": "r²SCAN", "program": "dft", "energy_above_hull_meV_per_atom": 32, "magnetic_order": "antiferromagnetic", "kind_of_order_is_decided_in_this_method": false}, "notes_on_the_results": {"notes": ["The plasma frequency is 4.42 eV at 11° from c, 4.15 along b and 3.63 at 11° from the normal to the bc plane, with a root mean square of 4.08. On their own k-mesh, these sums have 1.04 states per eV and atom at the Fermi level.", "The resistivity times λ is 8.41 × 10⁻¹⁶ Ω m² at 3° from c, 8.61 along b and 11.0 at 3° from the normal to the bc plane, with a harmonic mean of 9.20.", "The remaining notes are on the crystal's structure and ground state.", "The magnetic order is undecided, since the lowest states are too close to rank with confidence. DFT often gives a metal weak moments that the real one lacks, so this one's may not be real.", "The moments vanish in a run with spin–orbit coupling, so the magnetic order that is given may exist only without it."]}, "run_times": {"this_property": ["r²SCAN single point with band energies, 35 runs (10 atoms, 648 k-points, spin-polarised): from 27 s (bands at 452 k-points) to 52 s (bands at 451 k-points) on 16 vCPUs (AMD EPYC), summing to 22 min.", "BoltzTraP2, band interpolation and Boltzmann transport, 4 runs (10 atoms, 24 bands): from 6 s (181 irreducible k-points) to 52 s (3,162 irreducible k-points) on 4 vCPUs (Intel Xeon), summing to 76 s.", "BoltzTraP2, band interpolation and Boltzmann transport (10 atoms, 24 bands, 8,890 irreducible k-points): 4.6 min on 32 vCPUs (AMD EPYC).", "Together these used 8.3 vCPU-hours."]}}